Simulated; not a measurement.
{"formula": "IrO2", "space_group": "P4_2/mnm", "property": "relaxed structure and ground state", "method": {"name": "LAK", "program": "VASP 6.6.1", "in_general": "The crystal is relaxed with density functional theory in VASP, a plane-wave PAW code, using LAK, a meta-GGA functional, with spin. DFT starts from a learned potential's guess (PET-MAD or PET-OMat) where that lies near the starting structure, and from the starting structure too where the guess goes far. A few collinear magnetic orders are tried wherever a moment survives, and the relaxation keeps the starting symmetry unless such an order lowers it. All this is at 0 K, for perfectly ordered crystals, without zero-point energy, spin–orbit coupling, a Hubbard U or long-range dispersion forces. VASP gives the energies, forces and stresses, and our own optimiser moves the atoms and the cell, with the stress corrected for the finite cutoff.", "caveats": ["The ground state's runs didn't search the filling of the open d or f shell, so a state of lower energy, perhaps with a gap, may have been missed."]}, "structure": {"cell": {"a": 4.538, "c": 3.192}, "sites": [["Ir", "2a", 0, 0, 0], ["O", "4f", 0.3078, 0.3078, 0]], "relaxed_in": "LAK", "starting_structure": "a measured one from the Crystallography Open Database", "before_relaxation": {"space_group": "P4_2/mnm", "cell": {"a": 4.505, "c": 3.159}, "sites": [["Ir", "2a", 0, 0, 0], ["O", "4f", 0.3077, 0.3077, 0]]}}, "values": {"volume_Å3_per_atom": 10.95, "density_g_per_cm3": 11.33, "formation_energy_eV_per_atom": -1.067, "band_gap_eV": 0.0, "magnetic_order": "antiferromagnetic", "net_spin_moment_μB_per_formula_unit": 0.0, "largest_atomic_spin_moment_μB": 0.26}, "measured": ["Measured at an unlisted temperature: a = 4.505 Å and c = 3.159 Å (Bolzan et al., Acta Crystallographica B, 1997; COD 2101854). The relaxed volume is 2.5% larger. In the measured cell, the relaxed fractional coordinates put every atom within 0.01 Å of its measured place."], "notes_on_the_results": {"notes": ["Relaxed IrO₂: space group P4_2/mnm, 6 atoms in the primitive cell, 10.95 Å³ per atom, 11.33 g/cm³", "Neighbours: Ir has 6 O (2 at 1.98 and 4 at 2.02 Å) [IrO₆ octahedron, angles 75 to 105°]. O has 3 Ir (1 at 1.98 and 2 at 2.02 Å). The shortest Ir–Ir distance is 3.19 Å.", "Formation energy: −1.067 eV per atom, from fcc Ir (space group Fm-3m) and O₂ molecules.", "Magnetism: antiferromagnetic, with no net moment. Spins are parallel out to 3.19 Å, and opposed in half of the Ir–Ir pairs at 3.58 Å and in half at 4.54 Å. The spins form (100) layers 2.3 Å apart, two up and two down. The moments within atomic spheres, whose radii are about 0.4 of each atom's shortest bond and so grow with it, are Ir ±0.26; O ±0.13 and ±0.03 μB.", "This is the lowest state found from nine collinear starts. On the structure relaxed from parallel spins, rougher runs with fewer k-points give the states these energies in meV per Ir, by the share of Ir–Ir pairs that are opposed: this order (none at 3.19 Å and half at 3.58 Å), −6.3; all at 3.19 Å and half at 3.58 Å, −2.5; no moments, 0; half at 3.19 Å and half at 3.58 Å, +1.6. With each relaxed and with the full k-points, this state lies 7.0 meV per Ir below the state without moments. The list leaves out further states, from +5.6 up.", "Band gap (LAK): none, so it is a metal. The density of states at the Fermi level, averaged over about 0.1 eV, is 0.36 per eV per atom."]}, "run_times": {"this_calculation": ["VASP, LAK single point, 13 runs: from 38 s (6 atoms, 200 k-points, light settings) to 8.1 min (12 atoms, 96 k-points, spin-polarised, light settings) on 4 vCPUs (AMD EPYC), summing to 39 min.", "VASP, LAK single point (24 atoms, 54 k-points, spin-polarised, light settings): 6.1 min on 16 vCPUs (AMD EPYC).", "The learned potential PET-OMat, finite-difference Hessian to precondition DFT's relaxation, 8 runs: from 8 s to 10 s (both of those: 12 atoms) on 4 vCPUs, summing to 72 s.", "VASP, LAK relaxation (6 atoms, 300 k-points, 3 steps): 2.2 min on 4 vCPUs (AMD EPYC).", "VASP, LAK relaxation, 8 runs (3 steps): from 72 s (6 atoms, 648 k-points) to 16 min (12 atoms, 360 k-points, spin-polarised) on 16 vCPUs (AMD EPYC), summing to 60 min.", "VASP, LAK single point with band energies (12 atoms, 360 k-points, bands at 153 k-points, spin-polarised): 13 min on 16 vCPUs (AMD EPYC).", "Together these used 24 vCPU-hours."]}}